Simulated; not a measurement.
{"formula": "GdFe2Ge2", "space_group": "I4/mmm", "property": "orbital make-up of the electronic states", "method": {"name": "r²SCAN, with Löwdin's projections of the states", "program": "our DFT code", "known_error": "In our tests on 61 crystals, our DFT code and VASP agreed within 0.05 eV on a centre and 1 point on a share nine times in ten, but another choice of orbitals often changes a share by 10 to 60% of itself, and typically moves a centre by 0.1 eV, or by 0.3 for an early metal's d and 0.7 for a metal's p."}, "notes": ["Our DFT code projects the states on free atoms' orbitals, made orthogonal by Löwdin's method, and our own script averages over energy, so counts and shares are approximate.", "A shell's centre is the mean energy of the middle 80% of its filled states, over all its element's atoms, and its marks are the means around their 10% and 90% points. Its count includes its share of the bonds, so a formally empty shell has one too.", "r²SCAN puts Gd's filled 4f states about 3 eV too high, and its empty ones too low.", "Energies are from the Fermi level, and states are counted down to −12 eV, or −17 for Gd 5d, Ge 4s and Ge 4p. A shell may have gaps between its marks, so its centre is a mean and needn't be a level. Weight in a distant band can pull a mark far out, and the centre too.", "Densities of states are of both spins, and are converged to about 5%, except beside narrow peaks and in dips. Those at the Fermi level are averaged over about 0.1 eV, so beside a steep edge they take in its tail.", "The rest of the states lies in shells that aren't named, such as most elements' outer s, or in no orbital, as between the atoms. Most metals' empty p shells aren't projected on, so their neighbours' counts and shares take in part of that weight.", "The d shell of Gd is wide enough to take in part of the neighbours' states, so its weight in the filled states and at the Fermi level can be too high.", "These states are calculated without spin–orbit coupling, which would split Gd 4f.", "The remaining notes are on the crystal's structure and ground state.", "r²SCAN can give a metal moments that are too large, or that the real one lacks, and can choose the wrong order."], "caution": "The crystal's structure or ground state is in some doubt; see the notes after the results.", "values": {"filled_shells": {"Gd 5d": {"electrons_per_atom": 2.3, "centre_eV": -2.8, "lower_mark_eV": -8.6, "upper_mark_eV": -0.5}, "Gd 4f": {"electrons_per_atom": 7.1, "centre_eV": -5.16, "lower_mark_eV": -5.2, "upper_mark_eV": -5.1}, "Fe 3d": {"electrons_per_atom": 6.7, "centre_eV": -2.68, "lower_mark_eV": -4.4, "upper_mark_eV": -0.6}, "Ge 4s": {"electrons_per_atom": 1.4, "centre_eV": -9.32, "lower_mark_eV": -10.8, "upper_mark_eV": -5.2}, "Ge 4p": {"electrons_per_atom": 3.2, "centre_eV": -3.3, "lower_mark_eV": -6.1, "upper_mark_eV": -1.1}}, "states_at_the_fermi_level_per_eV_per_atom": 0.34, "mean_states_per_eV_per_atom_in_ranges_from_the_fermi_level": {"−1.5 to 0 eV": 0.74, "−0.3 to 0 eV": 0.52, "0 to 0.3 eV": 0.25, "0 to 1.5 eV": 0.68}, "shares_at_the_fermi_level_percent": {"Fe 3d": 55, "Gd 5d": 20, "Ge 4p": 17, "Ge 4s": 2, "Gd 4f": 1, "the rest": 6}, "states_at_the_fermi_level_per_eV_per_atom_of_its_element": {"Gd 5d": 0.34, "Gd 4f": 0.021, "Fe 3d": 0.47, "Ge 4s": 0.015, "Ge 4p": 0.14}}, "structure": {"cell": {"a": 3.932, "c": 10.925}, "sites": [["Gd", "2a", 0, 0, 0], ["Fe", "4d", 0, 0.5, 0.25], ["Ge", "4e", 0, 0, 0.3844]], "relaxed_in": "r²SCAN", "starting_structure": "a calculated one from the Materials Project"}, "ground_state": {"method": "r²SCAN", "program": "our DFT code", "energy_above_hull_meV_per_atom": 0, "magnetic_order": "ferromagnetic", "kind_of_order_is_decided_in_this_method": false}, "notes_on_the_results": {"notes": ["Within 1.5 eV of the Fermi level the density of states, per eV and atom and averaged over about 0.1 eV, is highest (1.28) at +1.30 eV. Within 1.5 eV of the Fermi level it is lowest (0.20) at +0.25 eV.", "The remaining notes are on the crystal's structure and ground state.", "The magnetic order is undecided, since the lowest states are too close to rank with confidence."]}, "run_times": {"this_property": ["Our DFT code, r²SCAN single point with density of states (5 atoms, 10×10×10 k-mesh, 18×18×18 k-mesh for the density of states, spin-polarised): 29 s on 16 vCPUs (AMD EPYC)."]}}